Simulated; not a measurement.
{"formula": "KMnNpTe3", "space_group": "P2_1/m", "property": "magnetic ground state among collinear orders", "method": {"name": "r²SCAN+rVV10", "program": "dft", "known_error": "On compounds of Ce, Yb and the actinides in our tests, it told rightly whether a magnet has a net moment or is an antiferromagnet in 29 of 41, and gave moments to 30 of 43 that have no magnetic order."}, "notes": ["The moments are spins alone, and a site's is that within a sphere whose radius is about 0.4 of its atom's shortest bond.", "A label such as Te1 counts that element's sites, in the structure's order.", "The values with spin–orbit coupling rest on a further run, with no atom moved and the spins started along c. All the others leave it out. A small change in an actinide's spin doesn't show that the coupling matters little.", "A partly filled 5f shell has several states in r²SCAN, and a calculation can end in one that is up to 0.1 eV per atom above the lowest, with another gap and another ranking of the magnetic orders.", "The moments on neptunium are the spins alone, without the orbital moment, which opposes the spin and is usually as large or larger. The real moments on neptunium, and their order, may be quite different, or they may vanish.", "The fillings of the 5f orbitals in these states weren't compared, so some of the difference between them may not be a coupling of the spins.", "With moments on an open 5f shell, the gap in r²SCAN+rVV10 was typically one to two thirds of HSE06's in our tests, both without spin–orbit coupling, which may narrow them."], "caution": "Some of these results are doubtful; see the notes after them.", "structure": {"cell": {"a": 9.576, "b": 4.49, "c": 10.215, "beta": 105.27}, "sites": [["K", "2e", 0.1988, 0.25, 0.2345], ["Mn", "2e", 0.0791, 0.25, 0.5987], ["Np", "2e", 0.6722, 0.25, 0.1434], ["Te", "2e", 0.1001, 0.25, 0.8655], ["Te", "2e", 0.5458, 0.25, 0.8286], ["Te", "2e", 0.7904, 0.25, 0.4729]], "relaxed_in": "r²SCAN+rVV10", "starting_structure": "a calculated one from the Alexandria database"}, "values": {"magnetic_order": "antiferromagnetic", "kind_of_order_is_decided_in_this_method": true, "net_moment_μB_per_formula_unit": 0.0, "site_moments_μB": {"Mn": [4.22, -4.22], "Np": [3.78, -3.78], "Te1": [0.05, -0.05], "Te2": [0.07, -0.07]}, "with_spin_orbit": {"sizes_of_spin_moments_μB": {"Mn": 4.22, "Np": 3.65}}, "without_it_on_the_same_k_points": {"sizes_of_spin_moments_μB": {"Mn": 4.22, "Np": 3.78}}, "list_of_orders": [{"order": "the ground state's order (spins opposed in all of the Mn–Mn pairs at 3.26 Å, all of the Mn–Np pairs at 3.77 Å, none of the Np–Np pairs at 4.39 Å and none of the Mn–Np pairs at 7.57 Å)", "energy_meV_per_magnetic_atom": -89}, {"order": "spins opposed in all of the Mn–Mn pairs at 3.26 Å, all of the Mn–Np pairs at 3.77 Å, none of the Np–Np pairs at 4.39 Å and all of the Mn–Np pairs at 7.57 Å", "energy_meV_per_magnetic_atom": -83}, {"order": "spins opposed in all of the Mn–Mn pairs at 3.26 Å, all of the Mn–Np pairs at 3.77 Å, all of the Np–Np pairs at 4.39 Å and none of the Mn–Np pairs at 7.57 Å", "energy_meV_per_magnetic_atom": -81}, {"order": "Mn opposed to Np (spins opposed in none of the Mn–Mn pairs at 3.26 Å, all of the Mn–Np pairs at 3.77 Å, none of the Np–Np pairs at 4.39 Å and all of the Mn–Np pairs at 7.57 Å)", "energy_meV_per_magnetic_atom": -19.5}, {"order": "parallel spins", "energy_meV_per_magnetic_atom": 0}]}, "ground_state": {"method": "r²SCAN+rVV10", "program": "dft", "energy_above_hull_meV_per_atom": null}, "notes_on_the_results": {"notes": ["A run with spin–orbit coupling can settle in several states, so it was started both afresh and from the saved density of a run without the coupling. The two ended under 1 meV per Np atom apart, which is too close to rank. The values with the coupling are those of the fresh start, and the start from the density had a gap of 0.56 eV. These starts can't rule out a still lower state. Each run that read the density was on the DFT code, and its time includes a repeat of the run that saved it.", "By their coarse meshes of k-points, the list's energies can be several meV off.", "Spins are opposed in all of the Mn–Mn pairs at 3.13 Å and in all of the Mn–Np pairs at 3.79 Å.", "This is the lowest state found from 26 collinear starts. The list's distances and energies, per Mn or Np atom, are from rougher runs with fewer k-points, on the structure relaxed from parallel spins. With the two compared states relaxed and with the full k-points, this state lies 97 meV per Mn or Np atom below parallel spins. The list leaves out further states, from −80 up."]}}